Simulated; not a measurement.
{"formula": "Y3Pt7Ga4", "space_group": "C2/m", "property": "Bader charges", "method": {"name": "r²SCAN, with Bader's analysis of the density", "program": "our DFT code", "known_error": "In our tests on over 100 crystals, our DFT code's and VASP's mean charges of an element differed by 0.01 e in the median, and by about 0.3 e at most, in perchlorates, where our DFT code's match a calculation with all the electrons."}, "notes": ["Sites are numbered by element in the order of the structure's list, and are given only where an element's atoms differ by 0.05 e or more.", "A Bader charge is not an oxidation state: in a salt it's usually smaller, and in an alloy it also counts how the atoms share the space.", "Our own script averages the atoms' charges, and gives any maximum of the density on a bond between two like atoms of a non-metal or metalloid to those atoms.", "Electrons between the atoms, as in an electride, count as an atom's unless the density has a maximum there.", "The values leave out spin–orbit coupling."], "values": {"mean_charges_e": {"Y": 1.82, "Pt": -1.03, "Ga": 0.43}, "charges_of_unlike_sites_e": {"Pt1": -0.86, "Pt2": -0.96, "Pt3": -1.25, "Pt4": -0.96, "Ga1": 0.48, "Ga2": 0.39}, "mean_basin_volumes_Å3": {"Y": 14.3, "Pt": 21.8, "Ga": 13.0}}, "structure": {"cell": {"a": 15.445, "b": 4.067, "c": 9.617, "beta": 125}, "sites": [["Y", "2a", 0, 0, 0], ["Y", "4i", 0.3266, 0, 0.3311], ["Pt", "2c", 0, 0, 0.5], ["Pt", "4i", 0.1629, 0, 0.426], ["Pt", "4i", 0.3097, 0, 0.9563], ["Pt", "4i", 0.4942, 0, 0.7156], ["Ga", "4i", 0.1154, 0, 0.837], ["Ga", "4i", 0.3362, 0, 0.7278]], "relaxed_in": "r²SCAN", "starting_structure": "a calculated one from the Alexandria database"}, "ground_state": {"method": "r²SCAN", "program": "our DFT code", "energy_above_hull_meV_per_atom": 16, "magnetic_order": "none"}, "run_times": {"this_property": ["Our DFT code, r²SCAN single point with Bader charges (14 atoms, 375 k-points): 24 s on 16 vCPUs (AMD EPYC)."]}}